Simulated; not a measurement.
{"material": "amorphous SiO₂/largely crystalline HfO₂ with an oxide layer of 75% V and 25% Sc", "family": "dipole layers between amorphous silica and largely crystalline hafnia", "design": {"dopant": "V", "codopant": "Sc", "share": 25}, "added_cations_1e14_per_cm2": {"Sc": 1.81, "V": 5.44}, "method": "Learned potentials made this structure. NEP89 quenched the two films, and PET-MAD relaxed them, and then, with every mass set to 25 u, melted the middle of the stack at 5000 K, held it at 3200 K for 4.5 ps, cooled it to 1400 K in 9 ps and then to 100 K, and relaxed it. r²SCAN at 500 eV (PAW, Γ point, dipole correction) then relaxed it for up to 12 steps, towards 0.12 eV/Å. Atoms tagged 0 stayed where the potentials put them, and those tagged 2 moved as one body. The undoped stacks' and crystalline oxides' values were calculated beforehand in the DFT code, with the same PAW files. A threshold shift is the vacuum step of a blank, which is the same stack with a layer of HfO₂, less this stack's.", "check_against_measurements": "This method missed its check: for six elements, differences between mean shifts were 0.32 V off, where 0.25 was allowed and predicting no change gives 0.44. That supports a large change's direction, and not its size. The other quantities are unchecked. Measured with Sc alone, in other stacks: −0.05 V for a whole film of its oxide, with fixed charge taken out (Adachi et al., ECS Transactions 11(4), 157, 2007). No measured shift was compared for V.", "limits": "There is no silicon channel, gate metal or fixed charge, and the layer was put at the interface by hand. The potentials have no explicit long-range electrostatics. PET-MAD's energies favour large dipoles more than r²SCAN's do, so it probably exaggerates differences between layers. The slab's free faces can set its gap. The melt's height is fixed by an assumed volume for each oxide, which the added thickness mostly repeats.", "note": "This is one small glass. Its step scatters from glass to glass by 0.6 to 1.2 V, depending on the layer, so only the mean of many is a prediction. A state's shares are as the DFT code divides it among the atoms, and another division would give other shares.", "zero_of_the_shifts": "The blank only adds HfO₂ to HfO₂, which should shift nothing, yet its vacuum step lies 0.26 ± 0.05 V from that of the stack with no layer, for an unknown cause. So the zero of these shifts is unsure by about that much, and those from the blank were mostly more negative than the measured ones. This layer's mean shift is negative from the blank and positive from the stack with no layer, so the calculation doesn't show which way it moves a threshold.", "threshold_shift_of_all_cells_V": {"mean": -0.127, "standard_error": 0.072, "cells": 121, "mean_from_the_stack_with_no_layer": 0.141}, "r2SCAN": {"vacuum_step_hafnia_less_silica_eV": -2.738, "slab_gap_eV": 1.776, "highest_filled_state_shares": {"O": 0.94, "Si": 0.05, "Hf": 0.0, "V": 0.01, "Sc": 0.0}, "lowest_empty_state_shares": {"O": 0.27, "Si": 0.02, "Hf": 0.0, "V": 0.71, "Sc": 0.0}, "threshold_shift_V": 1.112, "largest_force_left_eV_per_angstrom": 0.076, "dopants": {"Sc": {"effective_coordination_number": 4.7, "oxygen_bond_angstrom": 2.029, "share_of_its_oxygens_on_Si": 0.1, "share_of_its_oxygens_on_Hf": 0.7}, "V": {"effective_coordination_number": 3.96, "oxygen_bond_angstrom": 1.72, "share_of_its_oxygens_on_Si": 0.38, "share_of_its_oxygens_on_Hf": 0.24}}, "Si_O_Si_bridges": 41, "oxygens_on_one_Si": 15, "O_O_bonds": 0}, "structure_from_the_learned_potentials": {"cell_angstrom": [10.5, 10.5, 30.0], "elements": "O Si O O O O O O O O O O O Si Si Si O O Si Si O O O O Si Si O Si Si O Si O Si O O O O Si O Si Si O O O Si O O O O O Si O O O O O O O Si O Si O Si O O Si Si Si Si O O O O Hf O O O Hf O O O Hf O O Hf O O Hf Hf O O Hf O O O O Hf O O O O Hf Hf O Hf O Hf Hf O Hf O O O Hf O O Hf O O Hf O O O Hf Hf O Hf O O O O Hf Hf O O Hf O O O O O Hf O O V O O V O O O V O O O O O V Sc O O O Sc V V O O O O O", "tags": "10011000111011110011001000001110011011000111110101101001111000011100110012112122211122112221111112212122222121121222112122112111221221122111222111111111111111111111111111", "positions_angstrom": [[6.772, 9.354, 12.702], [8.002, 7.991, 6.197], [7.133, 3.147, 7.568], [7.868, 6.599, 9.64], [0.716, 4.71, 10.212], [8.863, 3.274, 5.66], [6.727, 7.056, 5.81], [1.797, 2.548, 8.647], [3.993, 8.93, 17.362], [1.609, 7.132, 10.596], [0.485, 3.876, 14.829], [3.029, 1.208, 6.733], [0.845, 9.454, 11.578], [6.024, 0.109, 12.076], [0.019, 3.773, 11.461], [2.731, 5.69, 17.122], [7.755, 9.486, 5.535], [6.931, 1.698, 5.311], [4.59, 5.027, 11.684], [10.478, 4.907, 17.567], [6.109, 5.636, 7.943], [7.339, 0.576, 7.671], [0.182, 2.349, 10.593], [2.779, 5.827, 8.549], [5.842, 5.8, 6.356], [6.678, 1.872, 8.438], [9.803, 2.257, 8.116], [6.895, 0.259, 6.113], [4.663, 9.183, 9.736], [0.731, 1.146, 14.399], [0.326, 5.33, 14.031], [10.271, 7.116, 8.328], [10.006, 3.238, 6.797], [9.875, 6.374, 14.768], [4.822, 3.549, 12.265], [5.298, 10.439, 6.115], [5.746, 5.456, 10.647], [8.199, 1.88, 11.265], [10.113, 4.796, 7.243], [2.876, 5.554, 6.949], [8.895, 7.682, 8.986], [7.399, 2.051, 9.85], [8.891, 3.268, 11.745], [5.606, 10.255, 10.524], [10.173, 10.009, 10.582], [4.702, 0.663, 12.906], [8.03, 8.326, 7.782], [3.164, 5.092, 10.994], [1.516, 6.285, 6.364], [3.183, 2.552, 14.426], [2.087, 8.411, 11.443], [4.183, 9.732, 8.281], [2.598, 8.018, 12.956], [0.881, 2.665, 6.148], [4.234, 6.1, 6.225], [9.292, 8.738, 10.118], [2.616, 6.621, 18.58], [1.928, 5.848, 13.971], [2.003, 5.665, 10.021], [3.01, 3.944, 6.755], [10.464, 6.344, 6.904], [6.355, 4.455, 5.541], [4.367, 0.51, 7.318], [10.36, 5.088, 12.523], [0.408, 0.197, 9.297], [6.273, 6.375, 9.405], [2.219, 2.569, 7.067], [7.271, 3.165, 5.955], [0.451, 1.821, 9.157], [5.432, 7.77, 9.488], [9.401, 7.14, 5.898], [5.075, 1.674, 8.221], [4.17, 9.852, 20.53], [9.196, 10.053, 24.261], [2.487, 1.589, 18.887], [0.496, 1.175, 20.628], [5.696, 8.59, 22.868], [6.48, 5.927, 19.582], [2.196, 0.812, 22.681], [2.197, 3.338, 22.869], [7.447, 0.846, 24.637], [5.716, 0.62, 20.652], [3.318, 4.255, 17.539], [3.599, 7.188, 21.01], [7.445, 7.471, 23.157], [3.945, 6.097, 24.629], [4.476, 6.023, 13.051], [0.432, 1.676, 18.539], [2.197, 10.055, 24.262], [3.948, 8.905, 24.689], [9.194, 0.807, 22.678], [3.974, 3.104, 19.029], [10.169, 9.242, 14.785], [8.995, 1.661, 19.026], [9.569, 9.324, 19.595], [5.746, 4.196, 18.886], [8.533, 6.702, 16.229], [3.947, 0.847, 24.632], [2.197, 8.588, 22.87], [1.168, 5.586, 16.702], [5.697, 6.064, 22.676], [2.433, 0.491, 20.605], [3.946, 2.222, 23.162], [9.196, 3.333, 22.873], [5.696, 4.806, 24.258], [7.443, 3.657, 24.687], [3.945, 7.473, 23.159], [7.319, 2.809, 18.967], [7.445, 8.905, 24.684], [3.781, 8.279, 19.319], [5.7, 7.814, 19.372], [0.448, 3.654, 24.687], [7.342, 1.974, 20.981], [5.697, 10.056, 24.261], [9.198, 8.584, 22.869], [0.444, 6.095, 24.637], [9.543, 5.599, 20.692], [1.905, 9.307, 19.528], [9.2, 6.056, 22.676], [0.41, 8.104, 18.788], [2.191, 6.061, 22.679], [3.947, 3.656, 24.687], [9.048, 4.814, 16.896], [7.705, 8.544, 18.895], [0.446, 7.468, 23.163], [0.483, 7.218, 20.92], [2.144, 5.734, 20.636], [9.237, 8.029, 17.532], [0.447, 8.904, 24.689], [7.446, 6.098, 24.629], [0.514, 3.542, 18.184], [2.196, 4.805, 24.26], [7.445, 2.22, 23.163], [10.408, 6.008, 18.83], [0.59, 4.482, 21.045], [0.447, 2.219, 23.161], [5.696, 3.339, 22.867], [3.472, 4.374, 20.377], [7.401, 7.75, 15.09], [7.23, 9.86, 20.431], [5.699, 0.813, 22.68], [9.196, 4.804, 24.261], [0.444, 0.844, 24.633], [8.07, 4.511, 19.865], [6.877, 0.696, 16.402], [6.956, 1.45, 12.224], [7.843, 0.323, 15.12], [4.707, 2.332, 13.55], [3.36, 9.026, 10.674], [2.542, 10.145, 15.325], [1.143, 8.67, 16.938], [1.431, 2.583, 14.084], [7.13, 10.003, 17.614], [1.258, 3.078, 12.49], [3.498, 6.391, 15.89], [3.952, 1.876, 21.044], [7.902, 7.063, 20.602], [0.784, 9.906, 15.81], [8.15, 9.141, 14.038], [0.173, 0.591, 16.929], [7.237, 6.583, 17.934], [5.847, 2.619, 14.603], [8.971, 0.462, 20.652], [3.343, 6.836, 14.058], [4.067, 9.548, 15.798], [5.187, 0.385, 15.895], [7.286, 2.231, 17.009], [5.565, 1.674, 18.968], [9.109, 0.488, 11.326], [4.403, 8.335, 14.68]]}, "structure_after_r2SCAN": {"cell_angstrom": [10.5, 10.5, 30.0], "elements": "O Si O O O O O O O O O O O Si Si Si O O Si Si O O O O Si Si O Si Si O Si O Si O O O O Si O Si Si O O O Si O O O O O Si O O O O O O O Si O Si O Si O O Si Si Si Si O O O O Hf O O O Hf O O O Hf O O Hf O O Hf Hf O O Hf O O O O Hf O O O O Hf Hf O Hf O Hf Hf O Hf O O O Hf O O Hf O O Hf O O O Hf Hf O Hf O O O O Hf Hf O O Hf O O O O O Hf O O V O O V O O O V O O O O O V Sc O O O Sc V V O O O O O", "tags": "10011000111011110011001000001110011011000111110101101001111000011100110012112122211122112221111112212122222121121222112122112111221221122111222111111111111111111111111111", "positions_angstrom": [[6.731, 9.332, 12.722], [8.002, 7.991, 6.197], [7.133, 3.147, 7.568], [7.872, 6.6, 9.648], [0.686, 4.725, 10.192], [8.863, 3.274, 5.66], [6.727, 7.056, 5.81], [1.797, 2.548, 8.647], [4.008, 8.886, 17.31], [1.641, 7.105, 10.621], [0.475, 3.881, 14.805], [3.029, 1.208, 6.733], [0.86, 9.45, 11.549], [6.016, 0.096, 12.077], [0.005, 3.776, 11.433], [2.73, 5.652, 17.064], [7.755, 9.486, 5.535], [6.931, 1.698, 5.311], [4.577, 5.005, 11.651], [10.482, 4.868, 17.494], [6.109, 5.636, 7.943], [7.339, 0.576, 7.671], [0.224, 2.336, 10.6], [2.779, 5.827, 8.549], [5.842, 5.8, 6.356], [6.678, 1.872, 8.438], [9.803, 2.257, 8.116], [6.895, 0.259, 6.113], [4.675, 9.18, 9.727], [0.763, 1.163, 14.352], [0.286, 5.328, 13.999], [10.271, 7.116, 8.328], [10.006, 3.238, 6.797], [9.824, 6.354, 14.76], [4.856, 3.541, 12.255], [5.298, 10.439, 6.115], [5.733, 5.458, 10.63], [8.191, 1.857, 11.255], [10.113, 4.796, 7.243], [2.876, 5.554, 6.949], [8.895, 7.682, 8.986], [7.372, 2.042, 9.86], [8.894, 3.243, 11.708], [5.613, 10.25, 10.525], [10.182, 10.003, 10.561], [4.699, 0.666, 12.908], [8.03, 8.326, 7.782], [3.149, 5.011, 10.962], [1.516, 6.285, 6.364], [3.198, 2.597, 14.419], [2.1, 8.411, 11.429], [4.183, 9.732, 8.281], [2.595, 8.053, 12.961], [0.881, 2.665, 6.148], [4.234, 6.1, 6.225], [9.296, 8.731, 10.121], [2.618, 6.577, 18.519], [1.877, 5.868, 13.922], [2.001, 5.644, 10.007], [3.01, 3.944, 6.755], [10.464, 6.344, 6.904], [6.355, 4.455, 5.541], [4.367, 0.51, 7.318], [10.293, 5.09, 12.501], [0.404, 0.194, 9.276], [6.278, 6.378, 9.395], [2.219, 2.569, 7.067], [7.271, 3.165, 5.955], [0.452, 1.818, 9.151], [5.446, 7.776, 9.475], [9.401, 7.14, 5.898], [5.075, 1.674, 8.221], [4.213, 9.795, 20.444], [9.259, 9.945, 24.192], [2.528, 1.548, 18.824], [0.542, 1.126, 20.567], [5.758, 8.482, 22.799], [6.472, 5.875, 19.628], [2.259, 0.705, 22.612], [2.259, 3.23, 22.801], [7.509, 0.739, 24.568], [5.765, 0.56, 20.578], [3.32, 4.222, 17.503], [3.669, 7.096, 20.939], [7.508, 7.363, 23.089], [4.007, 5.99, 24.56], [4.445, 6.013, 13.0], [0.474, 1.666, 18.48], [2.259, 9.947, 24.194], [4.01, 8.797, 24.62], [9.257, 0.699, 22.609], [4.021, 3.064, 18.968], [10.201, 9.256, 14.695], [9.039, 1.616, 18.964], [9.604, 9.24, 19.529], [5.781, 4.156, 18.844], [8.442, 6.615, 16.204], [4.009, 0.739, 24.564], [2.259, 8.48, 22.801], [1.164, 5.582, 16.647], [5.759, 5.956, 22.607], [2.477, 0.433, 20.52], [4.008, 2.114, 23.093], [9.258, 3.225, 22.804], [5.759, 4.699, 24.189], [7.506, 3.549, 24.619], [4.007, 7.366, 23.09], [7.362, 2.77, 18.895], [7.508, 8.797, 24.616], [3.813, 8.224, 19.254], [5.733, 7.772, 19.324], [0.51, 3.546, 24.619], [7.392, 1.9, 20.918], [5.76, 9.948, 24.192], [9.26, 8.476, 22.801], [0.506, 5.987, 24.569], [9.577, 5.538, 20.622], [1.932, 9.245, 19.473], [9.262, 5.949, 22.608], [0.44, 8.046, 18.674], [2.253, 5.954, 22.61], [4.009, 3.549, 24.618], [9.041, 4.724, 16.861], [7.729, 8.48, 18.837], [0.508, 7.36, 23.094], [0.538, 7.128, 20.862], [2.184, 5.664, 20.572], [9.237, 7.949, 17.445], [0.509, 8.796, 24.62], [7.508, 5.99, 24.56], [0.562, 3.524, 18.119], [2.258, 4.698, 24.192], [7.508, 2.112, 23.094], [10.4, 5.965, 18.759], [0.626, 4.414, 20.959], [0.509, 2.111, 23.093], [5.758, 3.231, 22.798], [3.529, 4.311, 20.337], [7.369, 7.758, 15.1], [7.273, 9.8, 20.368], [5.761, 0.705, 22.612], [9.259, 4.697, 24.192], [0.506, 0.737, 24.564], [8.078, 4.456, 19.848], [6.928, 0.637, 16.347], [6.968, 1.419, 12.235], [7.89, 0.265, 15.064], [4.719, 2.336, 13.542], [3.378, 9.013, 10.672], [2.568, 10.115, 15.268], [1.151, 8.655, 16.859], [1.453, 2.609, 14.055], [7.17, 9.944, 17.57], [1.273, 3.14, 12.479], [3.506, 6.333, 15.831], [4.01, 1.808, 20.979], [7.906, 6.996, 20.638], [0.809, 9.91, 15.732], [8.171, 9.058, 13.973], [0.213, 0.589, 16.868], [7.26, 6.501, 17.969], [5.863, 2.615, 14.594], [9.022, 0.395, 20.575], [3.311, 6.825, 14.016], [4.099, 9.514, 15.743], [5.238, 0.337, 15.851], [7.327, 2.183, 16.944], [5.617, 1.63, 18.9], [9.119, 0.482, 11.306], [4.433, 8.286, 14.655]]}, "run_times": ["melt and quench of 2 cells with the learned potential PET-MAD, 64 runs (170 atoms): 3,135 to 6,532 s each on 4 vCPUs (AMD EPYC).", "r²SCAN relaxation, 127 runs (170 atoms): 95 to 1,466 s each on 16 vCPUs (AMD EPYC, Intel Xeon).", "HSE06 single point, 4 runs (170 atoms): 606 to 835 s each on 16 vCPUs (AMD EPYC)."]}